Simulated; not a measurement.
{"formula": "MgCuAl", "space_group": "Fmmm", "property": "orbital make-up of the electronic states", "method": {"name": "r²SCAN, with Löwdin's projections of the states", "program": "our DFT code", "known_error": "In our tests on 61 crystals, our DFT code and VASP agreed within 0.05 eV on a centre and 1 point on a share nine times in ten, but another choice of orbitals often changes a share by 10 to 60% of itself, and typically moves a centre by 0.1 eV, or by 0.3 for an early metal's d and 0.7 for a metal's p."}, "notes": ["Our DFT code projects the states on free atoms' orbitals, made orthogonal by Löwdin's method, and our own script averages over energy, so counts and shares are approximate.", "A shell's centre is the mean energy of the middle 80% of its filled states, over all its element's atoms, and its marks are the means around their 10% and 90% points. Its count includes its share of the bonds, so a formally empty shell has one too.", "Energies are from the Fermi level, and states are counted down to −12 eV, or −17 for Al 3p. A shell may have gaps between its marks, so its centre is a mean and needn't be a level. Weight in a distant band can pull a mark far out, and the centre too.", "Densities of states are of both spins, and are converged to about 5%, except beside narrow peaks and in dips. Those at the Fermi level are averaged over about 0.1 eV, so beside a steep edge they take in its tail."], "caution": "Some of these results are doubtful; see the notes after them.", "structure": {"cell": {"a": 4.948, "b": 8.373, "c": 9.098}, "sites": [["Mg", "8h", 0, 0.1685, 0], ["Cu", "8f", 0.25, 0.25, 0.25], ["Al", "8i", 0, 0, 0.339]], "relaxed_in": "r²SCAN", "starting_structure": "a calculated one from the Alexandria database"}, "values": {"filled_shells": {"Cu 3d": {"electrons_per_atom": 9.8, "centre_eV": -3.95, "lower_mark_eV": -4.8, "upper_mark_eV": -3.0}, "Al 3p": {"electrons_per_atom": 2.9, "centre_eV": -3.49, "lower_mark_eV": -7.0, "upper_mark_eV": -0.8}}, "states_at_the_fermi_level_per_eV_per_atom": 0.25, "mean_states_per_eV_per_atom_in_ranges_from_the_fermi_level": {"−1.5 to 0 eV": 0.31, "−0.3 to 0 eV": 0.25, "0 to 0.3 eV": 0.27, "0 to 1.5 eV": 0.3}, "shares_at_the_fermi_level_percent": {"Al 3p": 41, "Cu 3d": 8, "the rest": 51}, "states_at_the_fermi_level_per_eV_per_atom_of_its_element": {"Cu 3d": 0.058, "Al 3p": 0.31}}, "ground_state": {"method": "r²SCAN", "program": "our DFT code", "energy_above_hull_meV_per_atom": 68, "magnetic_order": "none"}, "notes_on_the_results": {"notes": ["Within 1.5 eV of the Fermi level the density of states, per eV and atom and averaged over about 0.1 eV, is highest (0.44) at −1.45 eV. Within 1.5 eV of the Fermi level it is lowest (0.25) at −0.10 eV.", "The rest of the states lies in shells that aren't named, such as most elements' outer s, or in no orbital, as between the atoms. At the Fermi level it is so large that the named shells are a poor description. Most metals' empty p shells aren't projected on, so their neighbours' counts and shares take in part of that weight.", "The remaining notes are on the crystal's structure and ground state.", "The crystal lies 68 meV per atom above another structure of this formula, one from our own calculations in space group Cmcm."]}, "run_times": {"this_property": ["Our DFT code, r²SCAN single point with density of states (6 atoms, 9×9×9 k-mesh, 17×17×17 k-mesh for the density of states): 14 s on 16 vCPUs (Intel Xeon)."]}}